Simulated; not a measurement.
{"formula": "ZrSi2", "space_group": "Cmcm", "property": "the elastic constants, and the bulk, shear and Young's moduli", "method": {"name": "small strains, starting from the crystal as relaxed in r²SCAN+D3", "program": "our DFT code", "run_in": "r²SCAN+D3", "as_run": ["Our DFT code strained the relaxed crystal, in r²SCAN+D3."], "in_general": "The cell is strained slightly along each independent direction, its atoms are relaxed, and the elastic constants are read from the stresses, in the ground state's own method and magnetic order. The moduli are Hill's means for a dense polycrystal at 0 K. They say how a perfect crystal gives at first, and nothing of when it yields or breaks. Our DFT code, VASP or ABINIT gives the forces and stresses, and our own scripts fit the constants to them. Outside our DFT code they also relax the atoms, and they correct VASP's stress for its cutoff."}, "notes": ["Our DFT code strained the relaxed crystal, in r²SCAN+D3."], "values": {"bulk_modulus_in_GPa": 135, "shear_modulus_in_GPa": 106, "Young's_modulus_in_GPa": 252}, "structure": {"cell": {"a": 3.669, "b": 14.742, "c": 3.651}, "sites": [["Zr", "4c", 0, 0.1056, 0.25], ["Si", "4c", 0, 0.4479, 0.25], ["Si", "4c", 0, 0.7498, 0.25]], "relaxed_in": "r²SCAN+D3", "starting_structure": "a measured one from the Crystallography Open Database"}, "notes_on_the_results": {"notes": ["Elastic constants in GPa (atoms relaxed under strains of about 2%, x along a and y in the plane of a and b): C₁₁ = 259, C₁₂ = 80.7, C₁₃ = 92.2, C₂₂ = 194, C₂₃ = 69.1, C₃₃ = 309, C₄₄ = 116, C₅₅ = 133, C₆₆ = 121.", "A polycrystal, by Hill's mean: bulk modulus 135 GPa, shear modulus 106 GPa, Young's modulus 252 GPa, Poisson's ratio 0.19."]}, "run_times": {"this_calculation": ["Our DFT code, r²SCAN+D3 relaxation in a fixed cell for the elastic constants, 6 runs (6 atoms, 6,156 k-points): from 82 s (4 steps) to 2.3 min (5 steps) on 16 vCPUs, summing to 11 min."]}}